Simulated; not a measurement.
{"formula": "YNi2Al3", "space_group": "P6/mmm", "property": "dilute substitutional solute", "of": {"solute": "Si"}, "method": {"name": "r²SCAN supercell, relaxed in a fixed cell and corrected for its strain", "program": "dft", "known_error": "In pure non-magnetic metals, plain r²SCAN missed 22 measured heats of solution by 0.13 eV on average and up to 0.5, 32 changes of volume by 0.6 Å³ and up to 3.8, with transition metals' the worst, and 18 bindings with a vacancy by 0.07 eV and up to 0.2, and all three heats at saturation were 0.3 to 0.7 eV too high; no compound was checked."}, "notes": ["One atom of Si took the place of one of Al or Ni or Y in a supercell of 54 atoms that repeats every 9.8 Å, and the atoms were relaxed in the fixed cell. Each of five unlike sites was calculated.", "An element's sites are numbered in the order in which the structure lists them."], "caution": "Some of these results are doubtful; see the notes after them.", "structure": {"cell": {"a": 8.975, "c": 4.047}, "sites": [["Y", "1a", 0, 0, 0], ["Y", "2d", "1/3", "2/3", 0.5], ["Ni", "6l", 0.1809, 0.3618, 0], ["Al", "3f", 0.5, 0, 0], ["Al", "6k", 0.2971, 0, 0.5]], "relaxed_in": "r²SCAN", "starting_structure": "a calculated one from the Materials Project"}, "values": {"replaces": "Al", "site": ["Al", "3f", 0.5, 0, 0], "heat_of_solution_from_its_element_eV": -0.95, "chemical_potential_of_the_replaced_atom_for_that_heat_from_its_element_eV": -0.92, "heat_of_solution_at_saturation_eV": 0.38, "change_of_volume_Å3_per_solute_atom": -3.9}, "ground_state": {"method": "r²SCAN", "program": "dft", "energy_above_hull_meV_per_atom": 0, "magnetic_order": "none"}, "notes_on_the_results": {"notes": ["Its heat of solution on Al1 is −0.95 eV, counted from Si (space group Fd-3m), so dissolving it gives off heat. That is for the growth of the host that favours the solute most, with a chemical potential, counted from the element at 0 K, of −0.92 eV for Al, in equilibrium with solid YNiAl₂ from the Materials Project and solid YNi₃Al₂ (structure by analogy). The heat would be −0.93 eV on Al2, 0.07 eV on Ni, 1.17 eV on Y1 and 2.24 eV on Y2, in the growth that favours each. So those differences needn't be site preferences. The Si prefers the site of Al1 to that of Ni by 1.51 eV where the host is grown poorest in Al, the site of Al1 to that of Ni by 0.51 eV where it is poorest in Ni, and the site of Al1 to that of Ni by 0.70 eV where it is poorest in Y. At saturation the heat on Al1 is 0.38 eV, with chemical potentials, counted from the elements at 0 K, of −0.93 eV for Si and −0.52 eV for Al, in equilibrium with solid NiAl from the Materials Project and solid Y₂NiSi₃ (structure by analogy). That heat depends on how stable solid Y₂NiSi₃ really is, for which only a predicted structure was used. The higher the heat at saturation, the less dissolves.", "With the Si on Al1, relaxing moves the nearest atoms: 4 Ni by 0.07 Å inwards; 4 Al by under 0.01 Å. The Si stays on the site, and as nearest neighbours has 4 Ni at 2.41 Å and 4 Al at 2.72 Å. By the cell's stress and the host's bulk modulus, each atom of Si would shrink the crystal by 3.9 Å³, or 25% of a mean atom's volume. This state has no moments, and no run started with one on the solute.", "On Al2 the Si would change the volume by −3.7 Å³, and has 4 Ni at 2.41 Å and 4 Al at 2.63 to 2.74 Å. On Ni it would change the volume by +5.2 Å³, and has 6 Al at 2.55 to 2.60 Å, 2 Ni at 2.74 Å and 1 Y at 2.91 Å. On Y1 it would change the volume by −10.2 Å³, and has 6 Ni at 2.54 Å and 12 Al at 3.36 to 3.40 Å. On Y2 it would change the volume by −1.6 Å³, ends 1.46 Å off the site, and has 3 Ni at 2.30 Å and 3 Al at 2.71 Å.", "No site between the atoms was calculated. Each cell was relaxed again after the Si had been pushed 0.3 Å off its place, so that no symmetry could hold it. That lowered the cell's energy by 1.16 eV for the lone Si on Y2, and the results above are for that form. A lower form may still have been missed. Zero-point motion and the entropy of vibrations are left out."]}, "run_times": {"this_property": ["Choice of a supercell: 3 s on 16 vCPUs (AMD EPYC).", "r²SCAN single point, 15 runs: from 26 s to 2.4 min (both of those: 54 atoms, 3×3×3 k-mesh, spin-polarised) on 16 vCPUs (AMD EPYC), summing to 21 min.", "r²SCAN relaxation in a fixed cell, 17 runs (54 atoms, 3×3×3 k-mesh): from 14 s (4 steps) to 2.4 min (spin-polarised, 5 steps) on 16 vCPUs (AMD EPYC), summing to 13 min.", "Together these used 9.1 vCPU-hours.", "Its runs, timed or not, include those on the perfect crystal, but not any shared ones behind its elements' energies and its competing phases."]}}